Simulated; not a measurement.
{"formula": "FeSi4P4", "space_group": "P1", "property": "elastic stiffness", "method": {"name": "r²SCAN, from the stresses under strains of about 1% with the atoms relaxed, at 0 K", "program": "dft", "known_error": "In our tests of r²SCAN on semiconductors and insulators without moments, the bulk modulus was typically 6% from the measured one (167 crystals), and the shear modulus 4%, mostly too high (57)."}, "notes": ["The constants are the independent ones, in Voigt's notation, with x along a and y in the plane of a and b.", "The first three moduli are a polycrystal's, as Hill's means of Reuss's and Voigt's bounds, and they give the sound speeds and the Debye temperature. The hydrostatic bulk modulus is a single crystal's, in the limit of zero pressure. The minimum conductivity is Cahill's estimate of what vibrations alone would carry in the same solid fully disordered, at high temperature, and isn't the crystal's.", "An elastically stable crystal can still have unstable vibrations.", "The remaining notes are on the crystal's structure and ground state.", "The gap in r²SCAN is typically 20 to 30% too narrow, by our tests."], "values": {"bulk_modulus_GPa": 120, "shear_modulus_GPa": 100, "young_modulus_GPa": 235, "poisson_ratio": 0.17, "elastically_stable": true, "elastic_constants_GPa": {"C11": 225, "C12": 57.8, "C13": 77.0, "C22": 258, "C23": 41.9, "C33": 243, "C44": 96.7, "C55": 123, "C66": 117, "C14": -7.0, "C15": 4.6, "C16": 7.4, "C24": 31.6, "C25": -13.1, "C26": -7.3, "C34": -14.2, "C35": 12.1, "C36": 3.1, "C45": 12.0, "C46": -9.5, "C56": -0.3}, "density_g_per_cm3": 3.39, "hydrostatic_bulk_modulus_GPa": 120, "bulk_modulus_bounds_GPa": [120, 120], "shear_modulus_bounds_GPa": [96.8, 104], "universal_anisotropy_index": 0.37, "bulk_over_shear_modulus": 1.19, "young_moduli_along_x_y_z_GPa": [192, 224, 211], "linear_compressibilities_along_x_y_z_per_TPa": [2.77, 2.85, 2.73], "longitudinal_sound_speed_km_per_s": 8.65, "transverse_sound_speed_km_per_s": 5.44, "mean_sound_speed_km_per_s": 5.99, "debye_temperature_K": 709, "minimum_lattice_thermal_conductivity_W_per_m_K": 1.7}, "structure": {"cell": {"a": 4.873, "b": 5.545, "c": 6.06, "alpha": 85.34, "beta": 68.37, "gamma": 70.38}, "sites": [["Fe", "1a", 0, 0, 0], ["Si", "1a", 0.2385, 0.3382, 0.4311], ["Si", "1a", 0.3459, 0.5999, 0.8853], ["Si", "1a", 0.681, 0.7771, 0.2165], ["Si", "1a", 0.8474, 0.9715, 0.6973], ["P", "1a", 0.1568, 0.0113, 0.3091], ["P", "1a", 0.3296, 0.2194, 0.7687], ["P", "1a", 0.6341, 0.3998, 0.1177], ["P", "1a", 0.7638, 0.6423, 0.5646]], "relaxed_in": "r²SCAN", "starting_structure": "a calculated one from the Materials Project"}, "ground_state": {"method": "r²SCAN", "program": "dft", "energy_above_hull_meV_per_atom": 0, "magnetic_order": "none"}, "run_times": {"this_property": ["r²SCAN relaxation in a fixed cell for the elastic constants, 12 runs (9 atoms, 144 k-points): from 14 s (4 steps) to 33 s (5 steps) on 16 vCPUs, summing to 4.4 min."]}}